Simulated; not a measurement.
{"formula": "Cu10Zn2Sb4S13", "space_group": "I-42m", "property": "refractive index and optical absorption", "method": {"name": "r²SCAN by independent particles, moved to HSE06's gap, without excitons, local fields, phonons or spin–orbit coupling", "program": "dft", "known_error": "In our tests on 54 crystals with direct gaps over 1.2 eV, it missed the refractive index measured below the gap by 3% on average, while Abbe numbers were about a quarter too high, and absorption near the edge was often only half the measured."}, "notes": ["Local fields, which are strong in a molecule or a molecular ion, would lower the index most along its bonds, and can halve the birefringence. If p, d or f levels of Sb form a band edge, spin–orbit coupling mixes them, which can brighten a weak or forbidden transition, though not one that parity forbids.", "The onsets share the error of HSE06's gap. In our tests on 80 compounds of Cu or Ag, HSE06 missed the measured gap by 0.35 eV on average, and was usually too narrow.", "Coordinates of k are in the reciprocal axes of the conventional cell.", "The remaining notes are on the crystal's structure and ground state.", "r²SCAN puts Cu's and Ag's filled d levels too high, so such a compound's gap is typically 0.6 to 1.1 eV too narrow, and can close."], "values": {"refractive_index_at_long_wavelengths": 3.03, "electronic_permittivity": 9.18, "refractive_index_at_589_nm": 3.56, "refractive_index_at_589_nm_by_polarisation": {"across c": 3.5, "along c": 3.68}, "birefringence_at_long_wavelengths": 0.073, "birefringence_at_589_nm": 0.173, "abbe_number": null, "onset_of_direct_absorption_at_1_per_μm_eV": 1.7, "onset_above_band_gap_eV": 0.17, "onset_of_direct_absorption_at_10_per_μm_eV": 2.01, "direct_absorption_at_589_nm_per_μm": 12, "efficiency_of_an_ideal_solar_cell_0.5_μm_thick_by_direct_absorption_percent": 25.1}, "structure": {"cell": {"a": 10.347, "c": 10.43}, "sites": [["Cu", "4d", 0, 0.5, 0.25], ["Cu", "8f", 0.2224, 0, 0], ["Cu", "8g", 0.2554, 0, 0.5], ["Zn", "4e", 0, 0, 0.2279], ["Sb", "8i", 0.2301, 0.2301, 0.2373], ["S", "2a", 0, 0, 0], ["S", "8i", 0.119, 0.119, 0.6301], ["S", "16j", 0.1134, 0.364, 0.8843]], "relaxed_in": "r²SCAN", "starting_structure": "a calculated one from the Materials Project"}, "ground_state": {"method": "r²SCAN", "program": "dft", "energy_above_hull_meV_per_atom": 57, "magnetic_order": "none"}, "notes_on_the_results": {"notes": ["Every transition is moved up by 0.82 eV, which makes the least direct gap 1.69 eV, as in HSE06. The band gap in HSE06 is 1.53 eV, and without phonons nothing is absorbed between the two.", "The transition across r²SCAN's least direct gap, at a point near k = (0, 0, 0.61), is weak: its Kane energy 2|p|²/m is 0.58 eV, as a mean over polarisations (0.87 across c and 0.00 along c). That is summed over the 2 transitions within about 0.03 eV of the lowest. The first transition at that point whose mean Kane energy is 1 eV or more lies 1.70 eV higher.", "The polarisations' onsets lie close together: their spread, from where one reaches 1 per μm to where all do, is 0.08 eV.", "Up to 9 eV, the mean ε₂, smoothed by 0.1 eV, has peaks of 11 at 3.8 eV and 8.5 at 7.3 eV.", "Light of 589 nm lies above the direct gap, so the index there is the real part of a complex one, which we haven't tested and which can change fast with the wavelength. The mean index doesn't rise from 656 nm to 486, where it is 3.68 and 3.57, so it has no Abbe number.", "Sunlight (AM1.5G) offers 27.9 mA/cm² above the band gap of 1.53 eV, of which a film 500 nm thick on a mirror, with no reflection at its front, absorbs 22.2 by direct transitions. With only the radiative loss of a perfect absorber with that gap, a film's efficiency would be 25.1%."]}, "run_times": {"this_property": ["HSE06 single point with band energies (29 atoms, 3×3×3 k-mesh, bands at 8 k-points): 3.5 min on 32 vCPUs (AMD EPYC).", "r²SCAN single point with independent-particle optics (29 atoms, 4×4×4 k-mesh, 284 bands, k·p interpolation between the k-points): 5.8 min on 4 vCPUs (Intel Xeon).", "r²SCAN single point with independent-particle optics (29 atoms, 4×4×4 k-mesh, 1 k-point for the optics, 40 empty bands): 3.7 min on 4 vCPUs (Intel Xeon).", "Together these used 2.5 vCPU-hours."]}}